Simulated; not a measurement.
{"formula": "ZrTi2Se6", "space_group": "C2/m", "property": "relaxed structure and formation energy", "method": {"name": "r²SCAN+rVV10", "program": "our DFT code", "known_error": "On layered crystals in our tests, it missed measured formation enthalpies by 0.08 eV per atom and volumes by 1.9% on average. Its competing phases and elements may have used any of our builds. Put on one zero, their energies agreed within 0.13 meV per atom in nine of ten, but about one magnetic run in fifty ended in another state."}, "notes": ["A learned potential took the relaxation's first steps, and DFT finished it. No distortion of lower symmetry was looked for, except any that an order of spins or orbitals brings, so the crystal may be unstable against one.", "The hull is built from a list of measured and predicted phases of these elements, in the same method. Most of those were relaxed by a learned potential and then loosely by DFT, which in a few left the potential's cell as it was.", "In our tests the cohesive energies of 22 transition metals missed by 0.4 eV per atom on average, and a compound carries its elements' errors in proportion.", "A label such as Se1 counts that element's sites, in the structure's order.", "The formation energy is relative to ω-Zr (lower in r²SCAN+rVV10 than its usual form), ω-Ti (lower in r²SCAN+rVV10 than its usual form) and trigonal Se.", "Our list of phases has no other structure of this formula, so none was compared."], "caution": "Some of these results are doubtful; see the notes after them.", "values": {"formation_energy_eV_per_atom": -1.367, "energy_above_hull_meV_per_atom": 26, "cohesive_energy_eV_per_atom": 4.92, "band_gap_eV": 0.0, "states_at_fermi_level_per_eV_per_atom": 0.07, "unenhanced_sommerfeld_coefficient_mJ_per_K2_per_mol_of_atoms": 0.17, "density_g_per_cm3": 5.08, "volume_Å3_per_atom": 23.99, "magnetic_order": "none", "dimensions_of_bonding": 2, "is_polar": false, "nearest_neighbours_Å": {"Ti–Se": 2.53, "Zr–Se": 2.66}, "neighbours": {"Zr": "6 Se (4 at 2.66 and 2 at 2.68 Å) [ZrSe₆ octahedron, angles 86 to 94°]", "Ti": "6 Se (1 at 2.53, 4 at 2.57 and 1 at 2.58 Å) [TiSe₆ octahedron, angles 87 to 93°]", "Se1": "2 Ti at 2.57 Å and 1 Zr at 2.68 Å", "Se2": "3 Ti (1 at 2.53 and 2 at 2.57 Å)", "Se3": "1 Ti at 2.58 Å and 2 Zr at 2.66 Å"}, "shortest_distances_of_other_pairs_Å": {"Ti–Ti": 3.56, "Zr–Zr": 3.63, "Zr–Ti": 3.67}, "lowest_mixture_of_other_formulas": [{"formula": "TiSe2", "space_group": "P-3m1", "share_of_atoms": 0.667, "formation_energy_eV_per_atom": -1.304, "structure_is_from": "the Materials Project"}, {"formula": "ZrSe2", "space_group": "P-3m1", "share_of_atoms": 0.333, "formation_energy_eV_per_atom": -1.57, "structure_is_from": "the Materials Project"}], "energy_above_that_mixture_meV_per_atom": 26}, "structure": {"cell": {"a": 16.308, "b": 3.635, "c": 7.598, "beta": 106.52}, "sites": [["Zr", "2a", 0, 0, 0], ["Ti", "4i", 0.3304, 0, 0.6641], ["Se", "4i", 0.1712, 0, 0.0975], ["Se", "4i", 0.1686, 0, 0.5739], ["Se", "4i", 0.4953, 0, 0.7409]], "relaxed_in": "r²SCAN+rVV10", "before_relaxation": {"source": "a calculated one from the Alexandria database", "space_group": "C2/m", "cell": {"a": 17.29, "b": 3.633, "c": 8.086, "beta": 111.58}, "sites": [["Zr", "2a", 0, 0, 0], ["Ti", "4i", 0.3303, 0, 0.664], ["Se", "4i", 0.1672, 0, 0.1064], ["Se", "4i", 0.1726, 0, 0.5652], ["Se", "4i", 0.4908, 0, 0.7487]]}}, "repeats": [{"of": "relaxation and ground state", "report": ["VASP relaxed ZrTi₂Se₆ again in r²SCAN+rVV10, from our DFT code's structure but with its own starting spins, with VASP's own PAW files and energies of the elements. Our DFT code's values are in brackets.", "It has space group C2/m, with a = 16.321 Å (16.308 Å), b = 3.636 Å (3.635 Å), c = 7.606 Å (7.598 Å), β = 106.56° (106.52°), and no atom shifted by more than 0.003 Å within the cell.", "Formation energy: −1.365 eV per atom (−1.367).", "Volume: 24.04 Å³ per atom (23.99).", "Gap: 0.00 eV (0.00)."], "run_times": {"this_calculation": ["The learned potential PET-OMat, finite-difference Hessian to precondition DFT's relaxation, 2 runs (9 atoms): 10 s each on 4 vCPUs (AMD EPYC)."]}}], "notes_on_the_results": {"notes": ["The states at the Fermi level are averaged over about 0.1 eV. Its bands overlap so little that this average may be what gives it most of them, so they and the Sommerfeld coefficient are only rough.", "Through its 6 Se, Zr shares edges with 2 Zr and 4 Ti. Through its 6 Se, Ti shares edges with 2 Zr and 4 Ti.", "The strongest bonds, judged by their lengths, form layers, and the shortest contact between those is Se–Se at 3.71 Å.", "No lower state came from starting with parallel spins.", "It has no gap, as the valence and conduction bands overlap, by at least 0.10 eV.", "Its bands, in r²SCAN+rVV10, touch or overlap only slightly, and that functional can close a real gap."]}, "run_times": {"relaxation_and_ground_state": ["The learned potential PET-MAD, first guess at the structure, which DFT may not use (9 atoms): 11 s on 4 vCPUs (AMD EPYC).", "Our DFT code, r²SCAN+rVV10 single point, 2 runs (9 atoms): 10 s (160 k-points, light settings) and 17 s (60 k-points, spin-polarised) on 4 vCPUs (AMD EPYC).", "Our DFT code, r²SCAN+rVV10 single point, 2 runs (9 atoms, 160 k-points, spin-polarised, light settings): 8 to 10 s each on 16 vCPUs (AMD EPYC).", "Our DFT code, r²SCAN+rVV10 relaxation, 2 runs (9 atoms): 13 s (450 k-points, 2 steps) and 15 s (200 k-points, 8 steps) on 16 vCPUs (AMD EPYC).", "Our DFT code, r²SCAN+rVV10 single point with band energies, 2 runs (9 atoms, 240 k-points): 8 s (bands at 17 k-points) and 14 s (bands at 282 k-points) on 16 vCPUs (AMD EPYC).", "Together these used 21 vCPU-minutes."]}}